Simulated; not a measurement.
{"formula": "RaMn2As2", "space_group": "I4/mmm", "property": "magnetic ordering temperature, exchange couplings and magnons", "method": {"name": "r²SCAN linear response, with a classical Monte Carlo", "program": "The DFT code and UppASD 6.0.2"}, "notes": ["The spins are turned slightly, with all the electrons free to relax, and the energy is mapped on E = −Σ J e·e over pairs of unit vectors, so a positive J favours parallel spins.", "The magnons are from linear spin-wave theory without anisotropy.", "The Curie–Weiss temperature is much rougher than an ordering temperature, and can have the wrong sign where couplings compete.", "A coupling's neighbours are the number of such pairs that an atom of its first site has, on average.", "With the same couplings, quantum spins S would have mean-field and Curie–Weiss temperatures (S + 1)/S times as large as these classical ones.", "The values leave out spin–orbit coupling.", "The remaining notes are on the crystal's structure and ground state.", "Nearly all the compounds of Ra from which the hull is built are copies of like elements' compounds, so a missing competing phase is likelier than usual.", "Without a U, the gap in r²SCAN+rVV10 of a compound with moments on an open d shell can be several times too narrow.", "r²SCAN+rVV10 can choose the wrong magnetic order, or give one to a crystal that really has none."], "caution": "Some of these results are doubtful; see the notes after them.", "structure": {"cell": {"a": 4.182, "c": 13.655}, "sites": [["Ra", "2a", 0, 0, 0], ["Mn", "4d", 0, 0.5, 0.25], ["As", "4e", 0, 0, 0.3568]], "relaxed_in": "r²SCAN+rVV10", "starting_structure": "a guess, made by putting other elements into another crystal's structure, with its cell estimated from like compounds, by learned potentials and a fit to DFT's volumes"}, "values": {"neel_temperature_K": 436, "mean_field_temperature_K": 1030, "curie_weiss_temperature_K": -2370, "model_keeps_the_order": true, "magnon_bandwidth_meV": 119, "fastest_magnon_speed_km_per_s": 34, "mean_spins_with_what_they_induce_μB": {"Mn": 4.49}, "chief_couplings": [{"pair": "Mn–Mn", "distance_Å": 2.96, "neighbours": 4, "spins": "opposed", "J_meV": -100.8}, {"pair": "Mn–Mn", "distance_Å": 4.18, "neighbours": 4, "spins": "parallel", "J_meV": -38.4}, {"pair": "Mn–Mn", "distance_Å": 6.83, "neighbours": 2, "spins": "opposed", "J_meV": -10.4}, {"pair": "Mn–Mn", "distance_Å": 7.44, "neighbours": 8, "spins": "parallel", "J_meV": -2.8}]}, "ground_state": {"method": "r²SCAN+rVV10", "program": "dft", "energy_above_hull_meV_per_atom": 0, "magnetic_order": "antiferromagnetic"}, "notes_on_the_results": {"notes": ["In this calculation it is an insulator.", "All of one atom's couplings add up to: Mn +266 meV. In such a sum each counts as positive where it favours this order. The model fades them out between 7 and 14 Å, and each sum is of the faded ones, though the chief couplings are given whole. In the model, parallel spins lie 439 meV per spin above this order, with the structure held.", "In the model this order is stable against every small turn, so no spiral, canting or other order lies lower.", "Couplings that oppose this order cancel 40% of those that favour it. The Monte Carlo's figure is sensitive to errors in that share.", "The response is on a k-mesh of 243 points, with a smearing of 0.05 eV.", "For Cr, Mn, Fe and Ni, r²SCAN's couplings are usually too strong (judging by Alaei et al., arXiv:2504.15764). Classical spins order too low, which partly hides that in the temperature."]}, "run_times": {"this_property": ["r²SCAN single point (5 atoms, 147 k-points, spin-polarised, light settings): 19 s on 4 vCPUs (Intel Xeon).", "r²SCAN single point with exchange couplings (5 atoms, 243 k-points, spin-polarised): 7.4 min on 4 vCPUs (Intel Xeon).", "UppASD, classical Heisenberg Monte Carlo temperature scan with the model's ground state and spin waves (2 spins and 192 couplings per cell, supercells of some thousands of spins): 2.2 min on 2 vCPUs (AMD EPYC).", "Together these used 35 vCPU-minutes."]}}